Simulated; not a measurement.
{"formula": "LaBiCu2O2S2", "space_group": "P4mm", "property": "point defect", "of": {"defect": "O vacancy"}, "method": {"name": "HSE06 supercell at one k-point, with the atoms held where r²SCAN left them after a search in PBEsol, and corrected for its size", "program": "VASP 6.6.1, with our DFT code for the band gap and the permittivities, and pydefect 0.10.1 for the correction", "known_error": "Seven anion vacancies' levels were 0.5 eV from measured ones on average."}, "notes": ["Charges from +2 to 0 were calculated, in a supercell of 64 atoms whose images lie 11.1 Å apart. There, at one mean-value k-point, away from Γ, VASP relaxed six defect structures with PBEsol, and then, with r²SCAN, the best at each charge that the defect held. A relaxation stops, often at its first step in the second functional, once it is predicted to gain under 4 meV more in the first or 8 meV in the second, and that gain is counted. One that runs out of steps may have up to 50 meV left. The size correction (after Kumagai and Oba) uses a static permittivity of 22 to 44 by axis.", "The remaining notes are on the crystal's structure and ground state.", "r²SCAN binds monovalent Cu in oxides too weakly against divalent Cu and the metal, by about 0.1 eV for each Cu atom in our test against measurement. So it makes Cu₂O unstable against CuO and Cu, though the real one is stable.", "The ground state's two gaps alone don't show whether spin–orbit coupling has inverted the bands.", "r²SCAN puts Cu's and Ag's filled d levels too high, so such a compound's gap is typically 0.6 to 1.1 eV too narrow, and can close.", "With spin–orbit coupling a gap in r²SCAN is usually too narrow, unless the bands are inverted, so it needn't be nearer the real one than the gap without."], "caution": "Some of these results are doubtful; see the notes after them.", "structure": {"cell": {"a": 3.924, "c": 8.579}, "sites": [["La", "1a", 0, 0, 0], ["Bi", "1b", 0.5, 0.5, 0.2965], ["Cu", "2c", 0.5, 0, 0.6567], ["O", "2c", 0.5, 0, 0.1614], ["S", "1a", 0, 0, 0.5071], ["S", "1b", 0.5, 0.5, 0.8286]], "relaxed_in": "r²SCAN", "starting_structure": "a calculated one from the Open Quantum Materials Database"}, "values": {"host_band_gap_eV": 1.42, "stable_charges": [2, 0], "further_charges_may_be_stable": true, "transition_levels": [{"charges": "+2/0", "above_valence_band_eV": 0.76, "below_conduction_band_eV": 0.66}]}, "ground_state": {"method": "r²SCAN", "program": "our DFT code", "energy_above_hull_meV_per_atom": 2, "magnetic_order": "none"}, "notes_on_the_results": {"notes": ["VASP then ran HSE06 on three of the defect's structures and on the perfect cell, with the atoms held. Those are the states that were stable in r²SCAN or might become so, and the hybrid hasn't tested any other charge. The valence-band top is the perfect cell's highest level, moved by r²SCAN's step from its k-point to the true top, and the gap of 1.4 eV is HSE06's by our DFT code. These values leave out spin–orbit coupling, which narrows the ground state's gap by 0.22 eV.", "As the Fermi level rises through the gap, the defect's charge goes from +2 to 0. (+2/0) lies 0.76 eV above the valence-band top and 0.66 eV below the conduction-band bottom. It takes more than one electron at once (negative U), and there the charge +1 lies 0.16 eV higher. No negative state was found to be stable in the gap.", "Counting from the valence-band top, the study from r²SCAN's energies, in the same gap, has (+2/0) unsettled at 0.85 eV.", "At a charge of +2, its 2 nearest Bi (at first 2.28 Å away) move about 0.35 Å outwards, its 2 nearest La (at first 2.40 Å away) move about 0.1 Å outwards, and its 4 nearest O (at first 2.77 Å away) move about 0.15 Å inwards. At a charge of 0, its 2 nearest Bi (at first 2.28 Å away) move about 0.2 Å inwards, its 2 nearest La (at first 2.40 Å away) move about 0.1 Å outwards, and its 4 nearest O (at first 2.77 Å away) move about 0.05 Å inwards.", "No run was made at a negative charge, since the search stops where PBEsol shows no level of the defect's own for more electrons, so such a state isn't ruled out. Not every starting structure settled in the search for a distortion that traps an electron at a charge of +2, so a lower state at a charge of +1 may have been missed."]}, "run_times": {"this_property": ["Our DFT code, r²SCAN single point, 2 runs (8 atoms): 11 s (64 k-points) and 16 s (294 k-points) on 4 vCPUs (Intel Xeon).", "Our DFT code, HSE06 single point (8 atoms, 128 k-points): 41 s on 16 vCPUs (Intel Xeon).", "Our DFT code, r²SCAN single point with band energies (8 atoms, 128 k-points, bands at 4 k-points): 11 s on 4 vCPUs (Intel Xeon).", "Our DFT code, r²SCAN DFPT Γ-point phonons, permittivity and Born charges with their ground state (8 atoms, 294 k-points, further k-points of its own for the field's response): 53 s on 16 vCPUs (AMD EPYC).", "pydefect, finite-size charge corrections, 8 runs: 2 s each on 4 vCPUs, summing to 16 s.", "Its runs, timed or not, include those on the perfect crystal, and the semilocal search for the defect's structures."]}}